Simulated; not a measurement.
{"formula": "Sr2CuTaO6", "space_group": "C2/m", "property": "band gap", "method": {"name": "HSE06, without phonons or spin–orbit coupling, but for the values that name the coupling", "program": "dft", "known_error": "In our one test on a compound with trivalent Cu, Ag or Au, the mixed-valent AgO, HSE06's gap was a few tenths of an eV narrower than the measured one, though it often overstates other metals' gaps between d levels."}, "notes": ["If this gap lies between the filled and the empty d levels of Cu, HSE06 may overstate it, since in pyrite it sets such levels over 1 eV farther apart than GW does (Zhang and Jiang, 2021, Front. Chem. 9, 747972).", "The change that spin–orbit coupling makes to the gap is from HSE06 made self-consistent with it.", "Coordinates of k are in the reciprocal axes of the conventional cell."], "structure": {"cell": {"a": 10.465, "b": 5.33, "c": 5.331, "beta": 120.96}, "sites": [["Sr", "4i", 0.2502, 0, 0.7323], ["Cu", "2a", 0, 0, 0], ["Ta", "2d", 0, 0.5, 0.5], ["O", "4i", 0.2856, 0, 0.2241], ["O", "8j", 0.0386, 0.2404, 0.2777]], "relaxed_in": "r²SCAN", "starting_structure": "a calculated one from the Alexandria database"}, "values": {"band_gap_eV": 1.63, "gap_type": "direct", "valence_top_at": "zone-boundary point k = (1, 0, 0)", "conduction_bottom_at": "zone-boundary point k = (1, 0, 0)", "least_direct_gap_eV": 1.63, "band_gap_with_spin_orbit_eV": 1.64, "least_direct_gap_with_spin_orbit_eV": 1.64}, "ground_state": {"method": "r²SCAN", "program": "dft", "energy_above_hull_meV_per_atom": 63, "band_gap_eV": 0.52, "band_gap_with_spin_orbit_eV": 0.53, "magnetic_order": "none"}, "notes_on_the_results": {"notes": ["The conduction bands are as low at Γ, to within 0.01 eV.", "In hindsight, the test on AgO probably shows no error of HSE06's."]}, "run_times": {"this_property": ["HSE06 single point with band energies, 2 runs (10 atoms): 9 s (30 k-points, bands at 1 k-point) and 23 s (5×5×5 k-mesh, bands at 8 k-points) on 16 vCPUs (AMD EPYC).", "HSE06+SOC single point with band energies (10 atoms, 30 k-points, bands at 1 k-point): 36 s on 16 vCPUs (AMD EPYC).", "Together these used 18 vCPU-minutes."]}}